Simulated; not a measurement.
{"subject": "A step of wet etching: the Si–C bond of Si(OH)₃–CH₂SiH₃, attacked in water by HF₂⁻, with 6 further water molecules", "context": "The cluster is a free molecule that stands for one site of SiC or SiCO, with no lattice to hold it. The etchant is met in buffered and dilute HF. Clusters and etchants are crossed systematically, so this needn't be a workable etch, and one step's rate isn't a film's etch rate.", "cluster_smiles": "O[Si:1](O)(O)[CH2:2][SiH3]", "etchant_smiles": "[F-:3].F", "numbered_atoms": "1 is the centre, 2 leaves it, and 3 or an atom like it attacks. Protons on N, O, S and halogens are free to move, so the names are of the starting forms.", "total_charge": -1, "method": {"search": "A learned potential (OrbMol-v2), with a correction for the solvent that we fitted to DFT, searched at random for the complexes, intermediates and saddles, with protons passing directly or by way of the other molecules. It kept only paths on which the named etchant breaks the named bond, though a water may bind the centre too, and which leave the cluster's other bonds whole. So an attack by another of the molecules, on another bond or on a capping group may be faster. Most of that search ran on a quicker network that we taught to copy the potential, which then refined the lowest. All structures are closed shells, so no path by way of radicals, or of the solid's own electrons and holes, was searched.", "structures_and_vibrations": "B3LYP-D4 in PySCF, in a C-PCM continuum of water with SMD's radii (but at least 2 Å for metals), then converged the lowest candidates, followed each saddle downhill to both its ends by relaxations in short steps, and gave the vibrations, by differences of its forces. Its basis is def2-SVP on H to F, and def2-TZVP on heavier atoms without the main groups' f functions, with diffuse functions on N, chalcogens and halogens. Every structure, vibration and energy here is from DFT or beyond. ", "energies": "Final energies are single points by PySCF, in the def2-TZVPD basis with density fitting, in SMD's continuum of water at 25 °C, with SMD18's radii for Br and I and at least 2 Å for each metal. Elements past Kr have def2's scalar-relativistic core potentials, and there is no other relativity, no spin–orbit coupling and no counterpoise correction. The second continuum is C-PCM, with 1.2 times the van der Waals radii (1.32 Å for H, and at least 2.4 Å for metals) and no surface tensions. The values in a vacuum are on the same structures. There most ions with two or more negative charges don't bind their last electrons, which only the basis holds in. CCSD(T) is a composite estimate of its basis limit in a vacuum, with ωB97M-V's solvation energy added: Hartree–Fock in quadruple zeta, MP2's correlation extrapolated from triple and quadruple zeta (both by PySCF), and Psi4's DLPNO-CCSD(T) less its local MP2 in triple zeta, with its normal cut-offs, but for a tight one on pairs and looser ones on triples. The bases are jun-cc-pV(n+d)Z for H, B to F and Al to Cl, cc-pwCVnZ for the d block, and aug-cc-pwCVnZ less its highest diffuse shell for the heavier p block, with core potentials from Cu on. The d block's outer cores and the heavier p block's d shells are correlated, and other cores are frozen. On 14 small reactions of ours, the local approximation was 0.014 eV (0.6% of their mean size) from canonical CCSD(T) on average, and at most 0.04 eV (3%), and bound every complex a little too weakly.", "charges_and_bond_orders": "Charges, Wiberg's bond orders (both in intrinsic atomic orbitals) and frontier levels are ωB97M-V's in SMD. Atoms are numbered by their lines in that point's own structure, and angles are in degrees.", "free_energies": "A free energy adds to each method's energy the zero-point and thermal terms of a rigid rotor and harmonic oscillator, with Grimme's free-rotor entropy for soft modes, at 1 mol/L. Each state is the lowest arrangement that was found for it, with no symmetry number or entropy of conformers, so values are for one bond. Changes of conformer and of hydrogen bonds, the moves of protons away from an intermediate's centre or within the reactants' and products' complexes, and a metal's uptake of water are all taken to be fast.", "barriers_and_rates": "The barrier is the largest rise in free energy along the path, from the separate reactants, their complex, or any intermediate that is reached before that rise's top. B3LYP-D4, with estimated thermal terms, judges which minima off the path are so reached. But where such a minimum seemed deep enough to raise the barrier, and its way in lay within about 30 kJ/mol of that top, ωB97M-V at 25 °C settles it for all methods. Every method's barrier is along the path that is lowest by ωB97M-V, which needn't be its own lowest. Rates are Eyring's, with no tunnelling or recrossing. The continuum is that of pure water at 25 °C at every temperature, which is a rough stand-in for a hot or concentrated bath, and its own entropy is counted in the energy. Bringing molecules together costs a gas's entropy here, so a barrier from the separate reactants probably grows too fast with temperature, by roughly 15 kJ/mol in 100 K, and these rates give no reliable activation energy."}, "known_errors": "These calculations missed their check against measurements, in every method. On 31 measured rates of molecules in water, ωB97M-V's barriers are 13 kJ/mol (17%) off on average, which is over a hundredfold in rate. It orders 49 of 53 clearly different pairs of molecules' rates rightly, but its differences are about as far off as the measured ones are large. Against 19 etch rates of Si, Ge and their compounds, each taken as one site's barrier, it's 27 kJ/mol (30%) off, and orders only 16 of 21 clear pairs rightly, so it doesn't predict selectivities. Its 22 activation energies are 30 kJ/mol (51%) too low on average. No molecule tested an oxidation, fluoride's attack on Si, or any bond of Si or Ge but Si–O, and nothing tested HfO₂, ZrO₂, a low-k film or any III–V compound but AlN. In our own tests, three new searches in place of the one, with an earlier and less thorough way of following them up, moved 102 barriers by 4 kJ/mol (6%) on average, 13 of them by over 10, and by at most 26. Converging and vibrating the structures again in a triple-zeta basis on every atom moved 21 smaller cases' barriers by 1.2 kJ/mol (1.4%) on average, and by at most 4. The forces leave out the grid's response. Adding it, on a finer grid, moved 34 structures' free energies by 0.3 kJ/mol on average (0.4% of a typical barrier), and by at most 3.", "separate_reactants": {"about": "The zero of every level is the cluster alone at 1 mol/L, and the etchant together with its waters at 1 mol/L, each in the continuum.", "cluster": {"centre": "Si2", "centre's_charge": 1.86, "centre's_neighbours": [{"atoms": "Si2–C5", "group": "CH₂(Si), which leaves", "length_ang": 1.842, "bond_order": 0.78, "charge": -1.14}, {"atoms": "Si2–O1", "group": "OH", "length_ang": 1.65, "bond_order": 0.75, "charge": -0.92, "hydrogen_bonds_accepted": 0, "angle_from_the_leaving_atom": 107}, {"atoms": "Si2–O3", "group": "OH", "length_ang": 1.645, "bond_order": 0.75, "charge": -0.92, "hydrogen_bonds_accepted": 0, "angle_from_the_leaving_atom": 108}, {"atoms": "Si2–O4", "group": "OH", "length_ang": 1.652, "bond_order": 0.75, "charge": -0.91, "hydrogen_bonds_accepted": 0, "angle_from_the_leaving_atom": 115}], "highest_filled_eV": -10.857, "lowest_empty_eV": 0.716}, "etchant_with_its_waters": {"molecules": "HF₂⁻ + 6 H₂O", "highest_filled_eV": -11.17}}, "mechanism": "associative: the centre takes a new group, and the bond breaks afterwards", "lowest_path_found": [{"point": "the reactants' complex", "molecules": "Si₂CH₈O₃ + 2 F⁻ + H₃O⁺ + 5 H₂O", "free_energy_at_25_C_kJ_per_mol": {"PBE0-D3(BJ)": 5.6, "r²SCAN-D4": 3.9, "LC-ωPBE-D3(BJ)": 14.2, "ωB97M-V in C-PCM": 16.9}, "energy_without_thermal_terms_by_ωB97M-V_kJ_per_mol": -45.2, "centre": "Si2", "centre's_charge": 1.82, "centre's_neighbours": [{"atoms": "Si2–C5", "group": "CH₂(Si), which leaves", "length_ang": 1.848, "bond_order": 0.78, "charge": -1.13}, {"atoms": "Si2–O1", "group": "OH", "length_ang": 1.66, "bond_order": 0.7, "charge": -0.9, "hydrogen_bonds_accepted": 1, "angle_from_the_leaving_atom": 111}, {"atoms": "Si2–O3", "group": "OH", "length_ang": 1.632, "bond_order": 0.8, "charge": -0.94, "hydrogen_bonds_accepted": 0, "angle_from_the_leaving_atom": 109}, {"atoms": "Si2–O4", "group": "OH", "length_ang": 1.648, "bond_order": 0.75, "charge": -0.91, "hydrogen_bonds_accepted": 1, "angle_from_the_leaving_atom": 108}]}, {"point": "saddle 1", "what": "Between the two ends of its descents, Si2–F7 forms.", "unstable_mode_per_cm": "163i", "that_mode_mostly_changes": ["Si2–F7"], "free_energy_at_25_C_kJ_per_mol": {"ωB97M-V": 69.3, "PBE0-D3(BJ)": 68.2, "r²SCAN-D4": 62.0, "LC-ωPBE-D3(BJ)": 69.7, "ωB97M-V in C-PCM": 74.8}, "energy_without_thermal_terms_by_ωB97M-V_kJ_per_mol": 3.5, "centre": "Si2", "centre's_charge": 1.81, "centre's_neighbours": [{"atoms": "Si2–C5", "group": "CH₂(Si), which leaves", "length_ang": 1.858, "bond_order": 0.77, "charge": -1.12}, {"atoms": "Si2–O1", "group": "OH", "length_ang": 1.665, "bond_order": 0.73, "charge": -0.92, "hydrogen_bonds_accepted": 0, "angle_from_the_leaving_atom": 120}, {"atoms": "Si2–O3", "group": "OH", "length_ang": 1.685, "bond_order": 0.67, "charge": -0.91, "hydrogen_bonds_accepted": 1, "angle_from_the_leaving_atom": 100}, {"atoms": "Si2–O4", "group": "OH", "length_ang": 1.682, "bond_order": 0.68, "charge": -0.86, "hydrogen_bonds_accepted": 2, "angle_from_the_leaving_atom": 117}, {"atoms": "Si2–F7", "group": "F", "length_ang": 2.239, "bond_order": 0.2, "charge": -0.72, "hydrogen_bonds_accepted": 1, "angle_from_the_leaving_atom": 85}]}, {"point": "intermediate 1", "what": "an adduct", "molecules": "Si₂CH₈O₃F⁻ + F⁻ + H₃O⁺ + 5 H₂O", "free_energy_at_25_C_kJ_per_mol": {"ωB97M-V": 54.0, "PBE0-D3(BJ)": 51.1, "r²SCAN-D4": 43.7, "LC-ωPBE-D3(BJ)": 54.3, "ωB97M-V in C-PCM": 55.5}, "energy_without_thermal_terms_by_ωB97M-V_kJ_per_mol": -22.3, "centre": "Si2", "centre's_charge": 1.81, "centre's_neighbours": [{"atoms": "Si2–C5", "group": "CH₂(Si), which leaves", "length_ang": 1.879, "bond_order": 0.74, "charge": -1.11}, {"atoms": "Si2–O1", "group": "OH", "length_ang": 1.706, "bond_order": 0.67, "charge": -0.89, "hydrogen_bonds_accepted": 1, "angle_from_the_leaving_atom": 123}, {"atoms": "Si2–O3", "group": "OH", "length_ang": 1.758, "bond_order": 0.56, "charge": -0.9, "hydrogen_bonds_accepted": 1, "angle_from_the_leaving_atom": 92}, {"atoms": "Si2–O4", "group": "OH", "length_ang": 1.711, "bond_order": 0.65, "charge": -0.85, "hydrogen_bonds_accepted": 2, "angle_from_the_leaving_atom": 120}, {"atoms": "Si2–F7", "group": "F", "length_ang": 1.78, "bond_order": 0.44, "charge": -0.68, "hydrogen_bonds_accepted": 0, "angle_from_the_leaving_atom": 91}]}, {"point": "saddle 2", "what": "Between the two ends of its descents, Si2–C5 breaks, H15 moves from O1 to C5, H30 moves from O12 to O1 and H31 moves from F8 to O12.", "unstable_mode_per_cm": "276i", "that_mode_mostly_changes": ["C5–H15"], "free_energy_at_25_C_kJ_per_mol": {"ωB97M-V": 151.1, "PBE0-D3(BJ)": 143.7, "r²SCAN-D4": 139.6, "LC-ωPBE-D3(BJ)": 162.7, "ωB97M-V in C-PCM": 146.5}, "energy_without_thermal_terms_by_ωB97M-V_kJ_per_mol": 99.2, "centre": "Si2", "centre's_charge": 1.94, "centre's_neighbours": [{"atoms": "Si2–C5", "group": "CH₂(Si), which leaves", "length_ang": 2.757, "bond_order": 0.16, "charge": -1.22}, {"atoms": "Si2–O1", "group": "OH", "length_ang": 1.65, "bond_order": 0.72, "charge": -0.92, "hydrogen_bonds_accepted": 1, "angle_from_the_leaving_atom": 73}, {"atoms": "Si2–O3", "group": "OH", "length_ang": 1.631, "bond_order": 0.76, "charge": -0.9, "hydrogen_bonds_accepted": 1, "angle_from_the_leaving_atom": 90}, {"atoms": "Si2–O4", "group": "OH", "length_ang": 1.642, "bond_order": 0.75, "charge": -0.91, "hydrogen_bonds_accepted": 0, "angle_from_the_leaving_atom": 81}, {"atoms": "Si2–F7", "group": "F", "length_ang": 1.644, "bond_order": 0.56, "charge": -0.59, "hydrogen_bonds_accepted": 1, "angle_from_the_leaving_atom": 171}], "other_changing_bonds": [{"atoms": "O1–H15", "length_ang": 1.021, "bond_order": 0.67}, {"atoms": "C5–H15", "length_ang": 1.875, "bond_order": 0.14}, {"atoms": "F8–H31", "length_ang": 1.067, "bond_order": 0.48}, {"atoms": "O12–H31", "length_ang": 1.307, "bond_order": 0.34}]}, {"point": "the products' complex", "molecules": "SiH₃O₃F + SiCH₆ + F⁻ + 6 H₂O", "free_energy_at_25_C_kJ_per_mol": {"ωB97M-V": -76.4, "PBE0-D3(BJ)": -76.4, "r²SCAN-D4": -85.1, "LC-ωPBE-D3(BJ)": -70.8, "ωB97M-V in C-PCM": -82.9}, "energy_without_thermal_terms_by_ωB97M-V_kJ_per_mol": -135.4, "centre": "Si2", "centre's_charge": 1.98, "centre's_neighbours": [{"atoms": "Si2–C5", "group": "CH₃(Si), which leaves", "length_ang": 5.166, "bond_order": 0, "charge": -0.89}, {"atoms": "Si2–O1", "group": "OH", "length_ang": 1.629, "bond_order": 0.76, "charge": -0.92, "hydrogen_bonds_accepted": 1}, {"atoms": "Si2–O3", "group": "OH", "length_ang": 1.611, "bond_order": 0.81, "charge": -0.96, "hydrogen_bonds_accepted": 0}, {"atoms": "Si2–O4", "group": "OH", "length_ang": 1.622, "bond_order": 0.78, "charge": -0.95, "hydrogen_bonds_accepted": 0}, {"atoms": "Si2–F7", "group": "F", "length_ang": 1.617, "bond_order": 0.6, "charge": -0.6, "hydrogen_bonds_accepted": 0}]}], "barrier": {"at_25_C_kJ_per_mol": {"ωB97M-V": 151.1, "PBE0-D3(BJ)": 143.7, "r²SCAN-D4": 139.6, "LC-ωPBE-D3(BJ)": 162.7, "ωB97M-V in C-PCM": 146.5}, "range_over_the_methods_kJ_per_mol": 23.1, "that_range_as_percent_of_ωB97M-V's_barrier": 15, "by_ωB97M-V_it_runs": "from the separate reactants to saddle 2", "its_parts_by_ωB97M-V_kJ_per_mol": {"energy_in_a_vacuum": 48.6, "the_continuum": 50.5, "zero_point_energy": -0.4, "thermal_enthalpy": 0.8, "minus_T_times_entropy": 51.5}, "the_same_rise_by_the_structures'_B3LYP-D4_kJ_per_mol": 161.2}, "rates": [{"celsius": 25, "barrier_by_ωB97M-V_kJ_per_mol": 151.1, "log10_of_the_rate_per_second_with_1_mol_per_L_of_etchant": {"ωB97M-V": -13.7, "PBE0-D3(BJ)": -12.4, "r²SCAN-D4": -11.7, "LC-ωPBE-D3(BJ)": -15.7, "ωB97M-V in C-PCM": -12.9}, "log10_of_the_dilute_rate_constant_from_the_separate_reactants_by_ωB97M-V_L_per_mol_s": -13.7}, {"celsius": 80, "barrier_by_ωB97M-V_kJ_per_mol": 161.4, "log10_of_the_rate_per_second_with_1_mol_per_L_of_etchant": {"ωB97M-V": -11.0, "PBE0-D3(BJ)": -9.9, "r²SCAN-D4": -9.3, "LC-ωPBE-D3(BJ)": -12.7, "ωB97M-V in C-PCM": -10.3}}], "net_reaction": {"about": "That bond's reaction with the neutral reagent, between separate molecules in the continuum with no explicit water, each at 1 mol/L but for water, which is pure. Against eight measured equilibria, ωB97M-V's net reactions are 28 kJ/mol (109%) too favourable for the four in which HF replaces a borate's OH, and 6 (47%) off on average for the rest. Against the NBS tables (Wagman et al., J. Phys. Chem. Ref. Data 11, Suppl. 2, 1982), ωB97M-V in SMD hydrates a lone HF 14 kJ/mol (43%) too weakly, and a water 4 kJ/mol (16%) too strongly, which by itself makes the side with HF too high.", "smiles": "F + O[Si](O)(O)C[SiH3] >> C[SiH3] + O[Si](O)(O)F", "free_energy_at_25_C_kJ_per_mol": {"ωB97M-V": -129.9, "PBE0-D3(BJ)": -123.0, "r²SCAN-D4": -136.6, "LC-ωPBE-D3(BJ)": -122.5, "CCSD(T)": -131.2, "ωB97M-V in C-PCM": -133.5}, "energy_without_thermal_terms_by_ωB97M-V_kJ_per_mol": -122.9}, "other_saddles_or_held_points": {"about": "These are the structures' own B3LYP-D4 energies, with no thermal terms, above the reactants' complex. None is on the paths above.", "list": [{"between": ["the reactants' complex", "an adduct"], "is_a_saddle": true, "energy_kJ_per_mol": 78.8, "changing_bonds_ang": ["Si–F 2.23", "O–H 1.37", "F–H 1.03"]}, {"between": ["the products' complex", "an intermediate with the bond whole"], "is_a_saddle": true, "energy_kJ_per_mol": 178.3, "changing_bonds_ang": ["Si–C 2.75", "Si–F 3.31"]}, {"between": ["the products' complex", "an adduct"], "is_a_saddle": true, "energy_kJ_per_mol": 190.7, "changing_bonds_ang": ["Si–C 2.46", "C–H 1.58"]}, {"between": ["the reactants' complex", "an intermediate with the bond whole"], "is_a_saddle": true, "energy_kJ_per_mol": 199.1, "changing_bonds_ang": ["C–H 1.32", "O–H 1.35"]}]}, "starts_in_the_search": 7222, "series": ["Si–CH₂SiH₃, with OH or F on the centre, in which what changes is the number of F groups on the centre", "Si(OH)₃ bound to a bridging C, in which what changes is the group that leaves", "Si(OH)–CH₂SiH₃, with OH or CH₂SiH₃ on the centre, in which what changes is the number of CH₂SiH₃ groups on the centre", "Si(OH)₃ bound to SiH₃ through a bridge, in which what changes is the bridge", "Si(OH)₃–CH₂SiH₃ with each etchant"], "structures_ang": {"the separate cluster": ["O -1.089 -1.054 -1.231", "Si 0.405 -0.538 -0.759", "O 1.176 -1.625 0.206", "O 1.382 -0.367 -2.080", "C 0.154 1.007 0.211", "Si -0.851 0.900 1.792", "H -1.162 -1.797 -1.848", "H 1.518 -2.446 -0.178", "H 1.048 0.132 -2.840", "H -0.332 1.747 -0.449", "H 1.149 1.413 0.467", "H -0.219 -0.029 2.763", "H -0.950 2.239 2.430", "H -2.228 0.418 1.516"], "the reactants' complex": ["O 1.057 0.670 0.157", "Si 0.815 -0.236 -1.213", "O 1.845 -1.499 -1.135", "O -0.763 -0.707 -1.282", "C 1.171 0.751 -2.735", "Si 2.891 1.469 -2.917", "F -1.267 1.296 3.000", "F -0.028 -2.482 2.528", "O 0.627 -0.150 2.644", "O -2.575 1.349 -0.920", "O 1.683 -3.368 0.771", "O -0.696 2.602 0.725", "O -1.900 -2.038 0.699", "O -3.252 0.211 1.585", "H 0.446 1.451 0.303", "H 1.780 -2.177 -0.407", "H -1.150 -1.255 -0.532", "H 0.965 0.122 -3.619", "H 0.451 1.589 -2.769", "H 3.919 0.397 -2.968", "H 2.998 2.263 -4.170", "H 3.219 2.368 -1.779", "H 0.333 -1.163 2.625", "H -0.224 0.467 2.844", "H 0.895 0.084 1.707", "H -1.983 0.618 -1.217", "H -3.090 1.619 -1.695", "H 1.055 -3.063 1.481", "H 2.534 -3.491 1.217", "H -0.948 2.218 1.600", "H -1.425 2.335 0.123", "H -2.431 -1.294 1.076", "H -1.230 -2.249 1.396", "H -3.166 0.670 0.724", "H -2.555 0.625 2.153"], "saddle 1": ["O -1.349 -1.218 1.722", "Si -0.803 0.027 0.762", "O 0.853 -0.241 0.920", "O -0.967 -0.213 -0.895", "C -0.899 1.778 1.376", "Si -1.202 1.947 3.211", "F -3.017 0.205 0.481", "F 2.121 -1.241 -3.511", "O 1.898 -2.648 -0.047", "O 3.460 -1.128 -1.564", "O 2.592 1.153 -0.648", "O -4.670 1.995 1.335", "O 0.758 1.019 -2.750", "O 0.152 -2.487 -2.091", "H -2.320 -1.246 1.696", "H 1.184 -1.143 0.722", "H -1.908 -0.119 -1.128", "H -1.690 2.332 0.849", "H 0.063 2.270 1.153", "H -2.513 1.370 3.606", "H -0.145 1.253 3.995", "H -1.199 3.377 3.624", "H 1.215 0.238 -3.135", "H -4.572 2.013 2.297", "H 2.067 -3.519 0.343", "H 3.022 -1.776 -0.938", "H 3.231 -0.211 -1.181", "H 2.857 -1.194 -2.516", "H 1.980 0.743 0.015", "H -4.015 1.306 1.026", "H 0.809 -2.091 -2.708", "H 0.102 0.627 -2.133", "H 1.997 1.306 -1.421", "H 1.217 -2.774 -0.764", "H -0.310 -1.709 -1.706"], "intermediate 1": ["O -1.162 -1.140 1.832", "Si -1.387 0.356 1.044", "O 0.335 0.417 0.695", "O -1.775 0.309 -0.621", "C -1.334 1.998 1.957", "Si -0.986 1.828 3.781", "F -3.126 0.196 1.387", "F 0.991 -0.748 -3.549", "O 0.302 -2.948 0.273", "O 2.716 -0.196 -2.000", "O 1.627 1.954 -1.025", "O 2.800 -1.991 -0.104", "O -0.468 1.458 -2.821", "O -0.845 -1.954 -2.016", "H -1.995 -1.525 2.142", "H 0.709 -0.419 0.385", "H -2.732 0.291 -0.770", "H -2.293 2.530 1.854", "H -0.541 2.638 1.534", "H -2.024 1.005 4.461", "H 0.331 1.183 4.031", "H -0.962 3.152 4.464", "H 0.017 0.682 -3.182", "H 1.901 -2.390 0.063", "H -0.191 -2.398 0.924", "H 1.944 -0.482 -2.722", "H 2.746 -0.899 -1.268", "H 2.377 0.672 -1.580", "H 1.129 1.478 -0.298", "H 3.380 -2.736 -0.323", "H -0.157 -1.576 -2.615", "H -0.961 1.091 -2.051", "H 0.944 2.016 -1.731", "H -0.097 -2.684 -0.595", "H -1.210 -1.169 -1.553"], "saddle 2": ["O -0.338 -0.941 -1.525", "Si 1.142 -0.214 -1.481", "O 1.444 0.797 -0.237", "O 1.923 0.099 -2.892", "C -0.622 1.611 -2.559", "Si -2.331 2.099 -2.160", "F 2.080 -1.479 -1.006", "F -2.547 -0.043 1.945", "O 1.821 -4.008 0.181", "O -0.050 2.781 0.678", "O 1.714 -0.199 2.306", "O -1.542 -1.829 0.750", "O 0.502 -2.681 2.231", "O -0.471 1.405 3.005", "H -0.835 -0.128 -1.893", "H 0.843 1.569 -0.021", "H 1.487 0.772 -3.437", "H -0.522 1.443 -3.650", "H 0.070 2.424 -2.275", "H -2.471 2.441 -0.704", "H -2.952 3.285 -2.851", "H -3.315 0.995 -2.398", "H 2.705 -4.354 0.379", "H 1.980 -3.191 -0.327", "H 1.014 -3.221 1.585", "H -0.913 2.801 0.230", "H -0.238 2.364 1.559", "H 2.603 -0.060 2.667", "H 1.006 -1.837 2.307", "H -1.116 -1.505 -0.085", "H -2.095 -0.836 1.394", "H -0.790 -2.180 1.315", "H 1.742 0.136 1.377", "H -1.235 0.868 2.703", "H 0.308 0.816 2.889"], "the products' complex": ["O -0.009 1.488 -1.704", "Si -1.136 1.921 -0.610", "O -0.830 1.386 0.878", "O -2.612 1.601 -1.202", "C 0.764 1.584 4.182", "Si 2.317 1.273 3.192", "F -1.127 3.532 -0.468", "F -0.532 -1.029 1.365", "O 2.406 0.836 -0.905", "O 1.697 -1.558 0.074", "O 0.447 -2.658 -2.174", "O -0.674 -0.557 -3.497", "O -3.059 -0.891 -2.050", "O -1.747 -2.531 -0.401", "H 0.927 1.290 -1.390", "H -0.711 0.389 1.074", "H -2.826 0.676 -1.507", "H 0.772 0.988 5.110", "H 0.685 2.648 4.456", "H 3.529 1.631 3.979", "H 2.338 2.084 1.945", "H 2.436 -0.157 2.805", "H -0.129 1.308 3.601", "H 2.204 -0.053 -0.494", "H 2.698 1.396 -0.169", "H 0.883 -1.367 0.612", "H 1.351 -2.001 -0.732", "H 0.105 -1.923 -2.749", "H 0.759 -3.352 -2.773", "H -1.592 -0.715 -3.190", "H -0.384 0.202 -2.942", "H -3.963 -1.195 -2.220", "H -2.656 -1.536 -1.399", "H -1.003 -2.745 -1.003", "H -1.328 -1.965 0.304"]}, "run_times": ["search by a learned potential (OrbMol-v2) plus a model of solvation (35 atoms): 756 s on 32 vCPUs (AMD EPYC).", "convergence of saddles, with the descents to their ends, by B3LYP-D4 in C-PCM water, in PySCF, 6 runs (35 atoms): 860 to 1,716 s each on 16 vCPUs (AMD EPYC, Intel Xeon).", "relaxation of the lowest candidates by B3LYP-D4 in C-PCM water, in PySCF, 3 runs (35 atoms): 350 to 819 s each on 16 vCPUs (AMD EPYC, Intel Xeon).", "vibrations by B3LYP-D4 in C-PCM water, in PySCF, 5 runs (35 atoms): 1,144 to 2,255 s each on 32 vCPUs (AMD EPYC, Intel Xeon).", "def2-TZVPD single points in PySCF, in four functionals in SMD water, and in ωB97M-V also in C-PCM and a vacuum, 8 runs (35 atoms): 850 to 1,417 s each on 8 vCPUs (AMD EPYC, Intel Xeon).", "search by a learned potential (OrbMol-v2) plus a model of solvation, 2 runs (14 to 21 atoms): 36 to 1,103 s each on 16 vCPUs (AMD EPYC).", "relaxation of the lowest candidates by B3LYP-D4 in C-PCM water, in PySCF, 5 runs (2 to 21 atoms): 12 to 429 s each on 4 vCPUs (AMD EPYC, Intel Xeon).", "vibrations by B3LYP-D4 in C-PCM water, in PySCF, 4 runs (2 to 14 atoms): 7 to 440 s each on 4 vCPUs (AMD EPYC, Intel Xeon).", "vibrations by B3LYP-D4 in C-PCM water, in PySCF (21 atoms): 340 s on 16 vCPUs (AMD EPYC).", "search by a learned potential (OrbMol-v2) plus a model of solvation, 3 runs (2 to 8 atoms): 11 to 142 s each on 4 vCPUs (AMD EPYC, Intel Xeon).", "def2-TZVPD single points in PySCF, in four functionals in SMD water, and in ωB97M-V also in C-PCM and a vacuum, 5 runs (2 to 21 atoms): 11 to 374 s each on 4 vCPUs (AMD EPYC)."]}